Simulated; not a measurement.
{"formula": "Sr2MgRh", "space_group": "R3m", "property": "one free layer's structure and bands, and the energy to peel it off the crystal", "method": {"name": "r²SCAN+rVV10", "program": "dft", "known_error": "Layers with moments or a Hubbard U are all but untested against measurement, and in our tests of r²SCAN+rVV10 on others its exfoliation energies lay within the wide scatter of measurements for three crystals and 35% under the one measurement for a fourth, and of gapless layers only graphene has been compared, whose work function it put 0.3 eV too low."}, "notes": ["The layer's values leave out spin–orbit coupling.", "r²SCAN can give a metal moments that the real one lacks, so the layer's may be false, and so may the bands that it has with them.", "The layer was relaxed with about 14 Å of vacuum between its images, keeping its symmetry, and wasn't tested for distortions or unstable vibrations. Its cell is converged to about 0.3% by its stress, with any steps made between relaxations in fixed cells.", "The space group and the ground state are the bulk crystal's, as are the sizes of the errors in the later notes, though their warnings about the method hold for the layer too."], "caution": "Some of these results are doubtful; see the notes after them.", "values": {"exfoliation_energy_meV_per_Å2": 33.5, "exfoliation_energy_meV_per_atom": 145, "layer_band_gap_eV": 0.0, "layer_states_at_fermi_level_per_eV_per_atom": 0.37, "layer_work_function_eV": 2.7, "layer_magnetic_order": "ferromagnetic", "layer_net_moment_μB_per_formula_unit": 0.31, "layer_thickness_between_outermost_nuclei_Å": 4.01, "layer_strain_when_freed_percent": 0.6, "layer_spacing_in_the_crystal_Å": 7.94, "shortest_contact_between_layers_Å": 4.61}, "structure": {"free_layer": {"layer_group_in_its_standard_setting": "p-6m2", "cell": {"a": 4.502, "b": 4.502, "gamma": 120.0}, "columns": ["element", "x", "y", "height_Å"], "atoms": [["Sr", 0.0, 0.0, -2.007], ["Sr", 0.0, 0.0, 2.007], ["Mg", 0.3333, 0.6667, 0.0], ["Rh", 0.6667, 0.3333, 0.0]], "relaxed_in": "r²SCAN+rVV10"}, "bulk_crystal": {"cell": {"a": 4.476, "c": 23.828}, "sites": [["Sr", "3a", 0, 0, 0], ["Sr", "3a", 0, 0, 0.1732], ["Mg", "3a", 0, 0, 0.4199], ["Rh", "3a", 0, 0, 0.7538]], "relaxed_in": "r²SCAN+rVV10", "starting_structure": "a calculated one from the Alexandria database"}}, "ground_state": {"method": "r²SCAN+rVV10", "program": "dft", "energy_above_hull_meV_per_atom": 73, "magnetic_order": "none"}, "notes_on_the_results": {"notes": ["Those differ slightly, which adds to the error of any difference between the runs, and can by itself fail a check.", "Unlike the crystal, the free layer has moments, from a start with parallel spins, which alone was tried.", "The shortest contact between the crystal's layers is Sr–Sr, which may be partly a chemical bond, unlike those in the van der Waals crystals of our tests."]}, "run_times": {"this_property": ["r²SCAN+rVV10 single point (4 atoms, 1,521 k-points): 50 s on 4 vCPUs (AMD EPYC).", "r²SCAN+rVV10 single point (4 atoms, 1,521 k-points): 37 s on 16 vCPUs (AMD EPYC).", "r²SCAN+rVV10 single point, 4 runs (4 atoms, cell with vacuum): from 17 s (169 k-points) to 86 s (169 k-points, spin-polarised) on 4 vCPUs (AMD EPYC), summing to 3.7 min.", "r²SCAN+rVV10 relaxation in a fixed cell, 3 runs (4 atoms, 169 k-points, spin-polarised, cell with vacuum, 3 steps): 45 to 56 s each on 16 vCPUs (AMD EPYC), summing to 2.6 min.", "r²SCAN+rVV10 single point with band energies (4 atoms, 144 k-points, bands at 90 k-points, spin-polarised, cell with vacuum): 35 s on 16 vCPUs (AMD EPYC).", "Together these used 78 vCPU-minutes."]}}